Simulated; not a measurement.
{"formula": "CuNiMnO4", "space_group": "Imma", "property": "magnetic ordering temperature, exchange couplings and magnons", "method": {"name": "r²SCAN linear response, with a classical Monte Carlo", "program": "The DFT code and UppASD 6.0.2"}, "notes": ["These values belong to the calculated collinear order, which may well not be the real one, and another order would have others.", "The spins are turned slightly, with all the electrons free to relax, and the energy is mapped on E = −Σ J e·e over pairs of unit vectors, so a positive J favours parallel spins.", "The response leaves out the U with which the crystal was relaxed.", "The model leaves out anisotropy, which can hold a collinear order against a small gain.", "The Curie–Weiss temperature is much rougher than an ordering temperature, and can have the wrong sign where couplings compete.", "A coupling's neighbours are the number of such pairs that an atom of its first site has, on average.", "The remaining notes are on the crystal's structure and ground state.", "A non-collinear magnetic order, of which none was calculated, may be lower.", "In our tests on ten oxides and oxychlorides of divalent Cu, the gap in r²SCAN with a U missed measured ones by 0.4 eV on average, and was from 1.0 too narrow to 0.4 too wide.", "r²SCAN+U can choose the wrong magnetic order, or give one to a crystal that really has none.", "Where Cu is beyond divalent, the gap and the moments can be false: r²SCAN with a U gave both to LaCuO₃, whose films are paramagnetic metals (Wang et al., arXiv:2504.07369, 2025)."], "caution": "Some of these results are doubtful; see the notes after them.", "structure": {"cell": {"a": 5.828, "b": 5.712, "c": 8.551}, "sites": [["Cu", "4e", 0, 0.25, 0.6435], ["Ni", "4c", 0.25, 0.25, 0.25], ["Mn", "4a", 0, 0, 0], ["O", "8h", 0, 0.0091, 0.2213], ["O", "8i", 0.2207, 0.25, 0.0069]], "relaxed_in": "r²SCAN+U (U = 3 eV on Cu, 2.4 eV on Ni and 1.7 eV on Mn)", "starting_structure": "a calculated one, made by putting other elements into a structure from the Materials Project or the Crystallography Open Database and relaxing it with the learned potential PET-OMat"}, "values": {"neel_temperature_K": null, "mean_field_temperature_K": null, "curie_weiss_temperature_K": -159, "model_keeps_the_order": false, "magnon_bandwidth_meV": null, "mean_spins_with_what_they_induce_μB": {"Cu": 0.75, "Ni": 1.8, "Mn": 2.92}, "chief_couplings": [{"pair": "Mn–Mn", "distance_Å": 2.86, "neighbours": 2, "spins": "parallel", "J_meV": 5.7}, {"pair": "Ni–Ni", "distance_Å": 2.91, "neighbours": 2, "spins": "opposed", "J_meV": -2.0}, {"pair": "Ni–Mn", "distance_Å": 2.95, "neighbours": 4, "spins": "half opposed", "J_meV": -7.4}, {"pair": "Cu–Ni", "distance_Å": 3.33, "neighbours": 2, "spins": "opposed", "J_meV": -16.6}, {"pair": "Cu–Ni", "distance_Å": 3.33, "neighbours": 2, "spins": "parallel", "J_meV": -7.1}, {"pair": "Cu–Mn", "distance_Å": 3.37, "neighbours": 2, "spins": "opposed", "J_meV": -12.8}, {"pair": "Cu–Mn", "distance_Å": 3.47, "neighbours": 4, "spins": "parallel", "J_meV": 1.1}, {"pair": "Cu–Cu", "distance_Å": 3.44, "neighbours": 2, "spins": "opposed", "J_meV": 0.42}, {"pair": "Cu–Cu", "distance_Å": 6.73, "neighbours": 2, "spins": "parallel", "J_meV": 1.6}]}, "ground_state": {"method": "r²SCAN+U", "program": "dft", "energy_above_hull_meV_per_atom": 50, "magnetic_order": "antiferromagnetic", "kind_of_order_is_decided_in_this_method": false}, "notes_on_the_results": {"notes": ["In this calculation it is an insulator, with a gap of 0.35 eV. That is judged on a k-mesh, between whose points so narrow a gap may close.", "All of one atom's couplings add up to: Cu +52.3, Ni +28.3, Mn +48.3 meV. In such a sum each counts as positive where it favours this order. The model fades them out between 7 and 14 Å, and each sum is of the faded ones, though the chief couplings are given whole. Pairs that the crystal's symmetry relates have different couplings in this order, which no Heisenberg model on a rigid lattice would give. One cause may be that the order strains the cell, so that the pairs' lengths differ from those listed by up to 0.03 Å. The couplings are therefore averaged, and then add up to: Cu +32.3, Ni +2.63, Mn +42.6 meV. In the model, parallel spins lie 45 meV per spin above this order, with the structure held.", "Cooled in UppASD, the model ends in a spiral or canted state, 7.5 meV per spin below this order. That gain is 36.7% of the cooled state's energy. In that state the Ni–Mn pairs at 2.95 Å that are parallel in this order have a mean cosine of −0.44, and the Cu–Ni pairs at 3.33 Å that are parallel in this order have a mean cosine of −0.79. That is for the averaged couplings. With those that were calculated, a small turn lowers this order's energy markedly, so a canted state or another order may lie lower.", "In a classical Monte Carlo (UppASD) the cooled state orders at 62 K, against 169 K in mean field. Since that state isn't the collinear order that was calculated, neither of its temperatures is given as a value. Couplings from small turns may not hold so far from the calculated order, so they suggest only that turning some spins would lower it.", "The response is on a k-mesh of 96 points, with a smearing of 0.05 eV.", "With the same couplings, quantum spins that all had one S would have mean-field and Curie–Weiss temperatures (S + 1)/S times as large as these classical ones. But the model's moments differ in size, and if the real spins do too, no such factor holds.", "For Cr, Mn, Fe and Ni, r²SCAN's couplings are usually too strong (judging by Alaei et al., arXiv:2504.15764). Classical spins order too low, which partly hides that in the temperature.", "On Cu, r²SCAN's magnons are probably too high, as Sr₂CuO₂Cl₂'s are by nearly half.", "The remaining notes are on the crystal's structure and ground state.", "The magnetic order is undecided, since the lowest states are too close to rank with confidence.", "The gap depends on the order: in r²SCAN+U and on the same k-points, another state, with a net moment of 4.0 μB per formula unit, has a gap that is 0.69 eV narrower.", "In its magnetic order, a distortion shifts atoms by up to 0.04 Å, which is averaged out in the structure that is given."]}, "run_times": {"this_property": ["r²SCAN single point (28 atoms, 72 k-points, spin-polarised, light settings): 37 s on 16 vCPUs (AMD EPYC).", "r²SCAN single point with exchange couplings (28 atoms, 96 k-points, spin-polarised): 20 min on 16 vCPUs (Intel Xeon).", "UppASD, classical Heisenberg Monte Carlo temperature scan with the model's ground state (12 spins and 2,948 couplings per cell, supercells of some thousands of spins): 10 min on 2 vCPUs (AMD EPYC).", "Together these used 5.9 vCPU-hours."]}}